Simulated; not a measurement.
{"formula": "KCo2RhCl8", "space_group": "R-3", "property": "band gap", "method": {"name": "HSE06, without phonons or spin–orbit coupling", "program": "dft", "known_error": "In our tests on 44 magnetic insulators of 3d metals, HSE06 missed the measured gap, mostly an edge of absorption, by 0.7 eV on average, and was usually too wide."}, "notes": ["The least direct gap is taken within one spin.", "HSE06's band edges were sought on its k-mesh, at points where the ground state's bands lie at or near their edges, and where its own levels pointed to a narrower gap. So a place that symmetry doesn't fix is usually taken from those bands, and is only rough.", "Excitations within a partly filled d shell can absorb light far below this gap.", "Coordinates of k are in the reciprocal axes of the conventional cell.", "The remaining notes are on the crystal's structure and ground state.", "r²SCAN+U+rVV10 can choose the wrong magnetic order, or give one to a crystal that really has none."], "caution": "The crystal's structure or ground state is in some doubt; see the notes after the results.", "values": {"band_gap_eV": 2.97, "gap_type": "indirect, but nearly direct", "valence_top_at": "near k = (0.25, 0.35, 0.88)", "conduction_bottom_at": "zone-boundary point k = (0, 0.5, 1)", "least_direct_gap_eV": 2.98, "least_direct_gap_at": "zone-boundary point k = (0, 0.5, 1)", "sizes_of_the_largest_moments_within_atomic_spheres_μB": {"Co": 2.56}}, "structure": {"cell": {"a": 6.066, "c": 26.396}, "sites": [["K", "3a", 0, 0, 0], ["Co", "6c", 0, 0, 0.2412], ["Rh", "3b", 0, 0, 0.5], ["Cl", "6c", 0, 0, 0.3247], ["Cl", "18f", 0.0295, 0.3282, 0.5517]], "relaxed_in": "r²SCAN+U+rVV10 (U = 2.3 eV on Co)", "starting_structure": "a calculated one from the Alexandria database"}, "ground_state": {"method": "r²SCAN+U+rVV10", "program": "dft", "energy_above_hull_meV_per_atom": 79, "band_gap_eV": 1.88, "magnetic_order": "ferromagnetic", "kind_of_order_is_decided_in_this_method": false}, "notes_on_the_results": {"notes": ["At their nearest, the two edges' k-points lie 0.27 Å⁻¹ apart.", "Both edges belong to the minority spin.", "The remaining notes are on the crystal's structure and ground state.", "The magnetic order is undecided, since the lowest states are too close to rank with confidence."]}, "run_times": {"this_property": ["HSE06 single point with band energies (12 atoms, 32 k-points, bands at 2 k-points, spin-polarised): 73 s on 16 vCPUs (Intel Xeon)."]}}